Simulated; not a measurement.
{"formula": "Rb3Y2ScO6", "space_group": "C2/m", "property": "spin–orbit splittings at the band edges", "method": {"name": "r²SCAN with spin–orbit coupling", "program": "dft", "known_error": "In our tests on 11 semiconductors with no atom heavier than tellurium, r²SCAN's split-off energies were typically 5% under the measured ones (in Carrier and Wei, arXiv:cond-mat/0403409), while its gaps are usually too narrow, and its spin splittings have had only one test against measurement (Sakano et al., arXiv:1205.3005)."}, "notes": ["The bands, and so the gap, were made self-consistent with spin–orbit coupling, with no atom moved.", "The crystal has an inversion, which with time reversal keeps every level twofold, so no band's spins are split.", "Coordinates of k are in the reciprocal axes of the conventional cell.", "The remaining notes are on the crystal's structure and ground state.", "The gap in r²SCAN is typically 20 to 30% too narrow, by our tests."], "values": {"r²SCAN_gap_without_the_coupling_eV": 4.02, "r²SCAN_gap_with_the_coupling_eV": 4.0, "valence_top_at": "Γ", "conduction_bottom_at": "zone-boundary point k = (0, 1, 0)", "valence_spin_splitting_meV": 0, "valence_spin_splitting_coefficient_α_eV_Å": 0, "conduction_spin_splitting_meV": 0, "conduction_spin_splitting_coefficient_α_eV_Å": 0}, "structure": {"cell": {"a": 5.896, "b": 10.212, "c": 6.768, "beta": 106.86}, "sites": [["Rb", "2a", 0, 0, 0], ["Rb", "4g", 0, 0.3346, 0], ["Y", "4h", 0, 0.1667, 0.5], ["Sc", "2d", 0, 0.5, 0.5], ["O", "4i", 0.2387, 0, 0.6731], ["O", "8j", 0.217, 0.3406, 0.6729]], "relaxed_in": "r²SCAN", "starting_structure": "a calculated one from the Alexandria database"}, "ground_state": {"method": "r²SCAN", "program": "dft", "energy_above_hull_meV_per_atom": 13, "magnetic_order": "none"}, "notes_on_the_results": {"notes": ["Without the coupling, neither edge is a threefold level that lies clear of the other bands, so no split-off energy is given."]}, "run_times": {"this_property": ["r²SCAN+SOC single point with band energies (12 atoms, 48 k-points, with a search for the band edges over many further k-points): 19 s on 16 vCPUs (Intel Xeon)."]}}